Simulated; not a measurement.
{"formula": "YBiO2S", "space_group": "P3m1", "property": "refractive index and optical absorption", "method": {"name": "r²SCAN with spin–orbit coupling, by independent particles, with the shift that would give HSE06's gap without the coupling, and without excitons, local fields or phonons", "program": "dft", "known_error": "In our tests it missed 15 measured gaps of compounds of Tl, Pb or Bi by 0.4 eV on average, mostly too low, and eight refractive indices were 4% too high."}, "notes": ["Each transition is smeared by 0.1 eV, which limits how well an onset is placed.", "The remaining notes are on the crystal's structure and ground state.", "Without spin–orbit coupling, the gap in r²SCAN of a compound of Pb, Bi or Po can be far wider than the real one, as it is in PbTe and Bi₂Te₃.", "With spin–orbit coupling a gap in r²SCAN is usually too narrow, so it needn't be nearer the real one than the gap without."], "structure": {"cell": {"a": 3.868, "c": 6.74}, "sites": [["Y", "1a", 0, 0, 0], ["Bi", "1b", "1/3", "2/3", 0.4373], ["O", "1a", 0, 0, 0.3376], ["O", "1b", "1/3", "2/3", 0.0901], ["S", "1c", "2/3", "1/3", 0.733]], "relaxed_in": "r²SCAN", "starting_structure": "a calculated one from the Open Quantum Materials Database"}, "values": {"refractive_index_at_long_wavelengths": 2.62, "electronic_permittivity": 6.85, "refractive_index_at_589_nm": 2.83, "refractive_index_at_589_nm_by_polarisation": {"across c": 2.79, "along c": 2.89}, "birefringence_at_long_wavelengths": 0.077, "birefringence_at_589_nm": 0.1, "abbe_number": 8.6, "onset_of_direct_absorption_at_1_per_μm_eV": 2.95, "onset_above_band_gap_eV": 0.39, "onset_of_direct_absorption_at_10_per_μm_eV": 3.05, "direct_absorption_at_589_nm_per_μm": 0, "efficiency_of_an_ideal_solar_cell_0.5_μm_thick_by_direct_absorption_percent": 4.4}, "ground_state": {"method": "r²SCAN", "program": "dft", "energy_above_hull_meV_per_atom": 61, "magnetic_order": "none"}, "notes_on_the_results": {"notes": ["Every transition is moved up by 0.49 eV, which without the coupling would make the least direct gap 3.76 eV, as in HSE06. The coupling narrows r²SCAN's least direct gap by 0.81 eV, to 2.46 eV, which the shift makes 2.95 eV. It narrows r²SCAN's band gap by 0.76 eV, and the same change turns the 3.32 eV in HSE06 into 2.56 eV.", "Up to 10 eV, the mean ε₂, smoothed by 0.1 eV, has peaks of 8.0 at 4.2 eV, 10 at 5.9 eV and 4.1 at 9.1 eV.", "Sunlight (AM1.5G) offers 5.5 mA/cm² above the band gap of 2.56 eV, of which a film 500 nm thick on a mirror, with no reflection at its front, absorbs 2.1 by direct transitions. With only the radiative loss of a perfect absorber with that gap, a film's efficiency would be 4.4%. With so indirect a gap a real film also absorbs with a phonon's help, as silicon does, and could be far more efficient.", "Without the coupling, by the same functional and shift, absorption would reach 1 per μm at 3.76 eV, which is 0.44 eV above its band gap of 3.32 eV; the index at 589 nm would be 2.68; the Abbe number would be 14.3; a film's efficiency would be 0.3%."]}, "run_times": {"this_property": ["r²SCAN single point, 2 runs (5 atoms): 5 s (144 k-points) and 7 s (450 k-points) on 4 vCPUs (AMD EPYC).", "HSE06 single point with band energies (5 atoms, 144 k-points, bands at 2 k-points): 15 s on 16 vCPUs (AMD EPYC).", "r²SCAN+SOC single point with band energies (5 atoms, 144 k-points, with a search for the band edges over many further k-points): 6 s on 16 vCPUs (AMD EPYC).", "r²SCAN+SOC single point with independent-particle optics (5 atoms, 196 k-points, 42,336-point k-mesh for the optics, 92 bands): 7.9 min on 16 vCPUs (AMD EPYC).", "r²SCAN single point with independent-particle optics (5 atoms, 196 k-points, 42,336-point k-mesh for the optics, 46 bands): 98 s on 16 vCPUs (AMD EPYC).", "r²SCAN single point with independent-particle optics (5 atoms, 243 k-points, 46 bands, k·p interpolation between the k-points): 20 s on 4 vCPUs (AMD EPYC).", "Together these used 2.7 vCPU-hours."]}}